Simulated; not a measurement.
{"formula": "La2RhPtP2", "space_group": "P-6m2", "property": "Bader charges", "method": {"name": "r²SCAN, with Bader's analysis of the density", "program": "our DFT code", "known_error": "In our tests on over 100 crystals, our DFT code's and VASP's mean charges of an element differed by 0.01 e in the median, and by about 0.3 e at most, in perchlorates, where our DFT code's match a calculation with all the electrons."}, "notes": ["Sites are numbered by element in the order of the structure's list, and are given only where an element's atoms differ by 0.05 e or more.", "A Bader charge is not an oxidation state: in a salt it's usually smaller, and in an alloy it also counts how the atoms share the space.", "Our own script averages the atoms' charges, and gives any maximum of the density on a bond between two like atoms of a non-metal or metalloid to those atoms.", "Electrons between the atoms, as in an electride, count as an atom's unless the density has a maximum there.", "The values leave out spin–orbit coupling."], "values": {"mean_charges_e": {"La": 1.66, "Rh": -0.72, "Pt": -0.92, "P": -0.84}, "charges_of_unlike_sites_e": {"P1": -0.7, "P2": -0.97}, "mean_basin_volumes_Å3": {"La": 20.6, "Rh": 20.8, "Pt": 23.3, "P": 20.2}}, "structure": {"cell": {"a": 4.172, "c": 8.328}, "sites": [["La", "2g", 0, 0, 0.2435], ["Rh", "1c", "1/3", "2/3", 0], ["Pt", "1f", "2/3", "1/3", 0.5], ["P", "1d", "1/3", "2/3", 0.5], ["P", "1e", "2/3", "1/3", 0]], "relaxed_in": "r²SCAN", "starting_structure": "a calculated one from the Open Quantum Materials Database"}, "ground_state": {"method": "r²SCAN", "program": "our DFT code", "energy_above_hull_meV_per_atom": 2, "magnetic_order": "none"}, "run_times": {"this_property": ["Our DFT code, r²SCAN single point with Bader charges (6 atoms, 864 k-points): 22 s on 4 vCPUs (AMD EPYC)."]}}